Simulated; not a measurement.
{"material": "amorphous SiO₂/largely crystalline HfO₂ with an oxide layer of 75% Tb and 25% Pr", "family": "dipole layers between amorphous silica and largely crystalline hafnia", "design": {"dopant": "Pr", "codopant": "Tb", "share": 75}, "added_cations_1e14_per_cm2": {"Pr": 1.81, "Tb": 5.44}, "method": "Learned potentials made this structure. NEP89 quenched the two films, and PET-MAD relaxed them, and then, with every mass set to 25 u, melted the middle of the stack at 5000 K, held it at 3200 K for 4.5 ps, cooled it to 1400 K in 9 ps and then to 100 K, and relaxed it. r²SCAN in our DFT code at 500 eV (PAW, Γ point, dipole correction) then relaxed it for up to 12 steps, towards 0.12 eV/Å. Atoms tagged 0 stayed where the potentials put them, and those tagged 2 moved as one body. The undoped stacks' and crystalline oxides' values were calculated beforehand in our DFT code, with the same PAW files. A threshold shift is the vacuum step of a blank, which is the same stack with a layer of HfO₂, less this stack's. The learned potential is poor for open 4f shells, so it melted La in place of Pr, and only the DFT relaxation tells the two apart. There Pr is trivalent, with its 4f electrons held in the core, so their levels are left out of the gap. The learned potential is poor for open 4f shells, so it melted Y in place of Tb, and only the DFT relaxation tells the two apart. There Tb is trivalent, with its 4f electrons held in the core, so their levels are left out of the gap.", "check_against_measurements": "This method missed its check: for six elements, differences between mean shifts were 0.32 V off, where 0.25 was allowed and predicting no change gives 0.44. That supports a large change's direction, and not its size. The other quantities are unchecked. No measured shift was compared for Pr. No measured shift was compared for Tb.", "limits": "There is no silicon channel, gate metal or fixed charge, and the layer was put at the interface by hand. The potentials have no explicit long-range electrostatics. PET-MAD's energies favour large dipoles more than r²SCAN's do, so it probably exaggerates differences between layers. The slab's free faces can set its gap. The melt's height is fixed by an assumed volume for each oxide, which the added thickness mostly repeats.", "note": "This is one small glass. Its step scatters from glass to glass by 0.6 to 1.2 V, depending on the layer, so only the mean of many is a prediction. A state's shares are as our DFT code divides it among the atoms, and another division would give other shares.", "caution": "Some of these results are doubtful; see the notes after them.", "zero_of_the_shifts": "The blank only adds HfO₂ to HfO₂, which should shift nothing, yet its vacuum step lies 0.26 ± 0.05 V from that of the stack with no layer, for an unknown cause. So the zero of these shifts is unsure by about that much, and those from the blank were mostly more negative than the measured ones.", "threshold_shift_of_all_cells_V": {"mean": -0.464, "standard_error": 0.074, "cells": 128, "mean_from_the_stack_with_no_layer": -0.199}, "r2SCAN": {"vacuum_step_hafnia_less_silica_eV": -1.306, "slab_gap_eV": 4.464, "highest_filled_state_shares": {"Si": 0.02, "O": 0.95, "Hf": 0.01, "Tb": 0.02, "Pr": 0.0}, "lowest_empty_state_shares": {"Si": 0.01, "O": 0.5, "Hf": 0.39, "Tb": 0.03, "Pr": 0.07}, "threshold_shift_V": -1.096, "largest_force_left_eV_per_angstrom": 0.104, "dopants": {"Pr": {"effective_coordination_number": 5.54, "oxygen_bond_angstrom": 2.384, "share_of_its_oxygens_on_Si": 0.36, "share_of_its_oxygens_on_Hf": 0.82}, "Tb": {"effective_coordination_number": 4.48, "oxygen_bond_angstrom": 2.221, "share_of_its_oxygens_on_Si": 0.74, "share_of_its_oxygens_on_Hf": 0.35}}, "Si_O_Si_bridges": 40, "oxygens_on_one_Si": 16, "O_O_bonds": 0}, "structure_from_the_learned_potentials": {"cell_angstrom": [10.5, 10.5, 29.0], "elements": "Si O O O O O Si Si Si O O Si O O O O Si O Si O O Si Si O O O Si O O Si O O Si Si O Si O Si O O Si Si Si O O O O O Si O O O O O O O O O Si O O O Si O Si O Si O O O Si O Hf Hf Hf O O O O O O O O O O O O Hf Hf Hf O O Hf Hf Hf O Hf Hf O Hf Hf O O O O O Hf O O O Hf Hf O Hf O O O Hf O Hf O O O O O O O O Hf O O O O O O Hf Hf Hf O Hf O O O O O O Tb Tb O O O O Tb Pr Tb Pr O O O Tb O Tb O O", "tags": "11100010111010010101100000010100011110001100100101010010101101101001010122221122211221111112112221212121112211112111221221111222221221212221112211111111111111111111", "positions_angstrom": [[9.227, 5.901, 10.926], [4.41, 2.312, 11.2], [4.999, 9.86, 10.068], [1.648, 9.165, 5.452], [3.771, 7.743, 5.074], [7.476, 1.032, 5.715], [3.954, 1.128, 12.266], [8.667, 5.42, 8.128], [6.962, 4.28, 12.176], [2.076, 8.823, 13.889], [7.63, 0.064, 14.459], [5.131, 8.196, 5.861], [4.668, 8.653, 14.753], [7.151, 5.95, 8.008], [3.136, 3.356, 7.017], [8.095, 9.181, 12.226], [9.757, 3.975, 6.106], [0.322, 5.813, 11.137], [4.71, 3.02, 6.989], [9.648, 1.073, 12.618], [1.792, 4.351, 9.203], [0.182, 9.459, 6.068], [2.316, 7.725, 5.77], [6.136, 0.165, 7.737], [9.752, 8.157, 5.731], [8.655, 4.036, 7.294], [6.038, 0.501, 6.178], [3.616, 6.49, 14.127], [9.465, 2.635, 5.301], [1.2, 4.417, 10.766], [4.958, 1.707, 6.051], [1.26, 6.576, 5.351], [10.224, 6.617, 5.916], [4.72, 8.402, 10.778], [9.889, 9.36, 14.112], [5.541, 2.715, 10.103], [5.862, 4.826, 13.28], [5.891, 5.716, 7.019], [1.317, 1.88, 8.319], [0.708, 3.971, 6.823], [6.302, 10.493, 9.32], [8.286, 9.175, 13.855], [0.189, 0.71, 8.478], [9.818, 6.382, 7.487], [8.862, 7.428, 10.504], [0.458, 9.828, 7.644], [9.933, 0.17, 5.352], [6.652, 1.465, 10.009], [9.016, 1.282, 6.068], [2.443, 4.469, 11.77], [6.062, 6.858, 5.845], [10.386, 0.402, 10.032], [9.345, 1.273, 7.689], [4.539, 5.926, 7.911], [3.738, 7.607, 9.758], [2.402, 7.455, 7.381], [8.922, 4.963, 9.638], [9.585, 5.311, 5.178], [3.494, 8.092, 13.73], [7.618, 7.879, 14.495], [4.741, 8.423, 7.432], [3.97, 8.261, 12.18], [2.37, 1.963, 14.996], [5.104, 2.772, 8.534], [7.673, 8.453, 10.86], [5.697, 9.625, 5.355], [1.774, 3.389, 7.888], [0.163, 3.228, 10.966], [5.662, 4.224, 6.42], [6.229, 4.073, 10.665], [3.788, 7.325, 8.187], [7.58, 9.567, 9.679], [4.446, 4.543, 23.486], [7.946, 9.796, 23.504], [6.196, 1.879, 22.389], [7.946, 0.764, 22.112], [0.676, 4.897, 18.154], [5.2, 0.271, 12.752], [6.198, 8.501, 23.873], [4.447, 3.29, 21.901], [7.95, 8.545, 21.919], [8.71, 3.11, 15.141], [2.677, 2.137, 20.266], [6.194, 5.69, 23.919], [6.193, 0.444, 23.925], [0.973, 2.144, 18.319], [9.678, 4.714, 20.165], [4.419, 3.435, 19.876], [4.454, 8.744, 19.725], [7.937, 8.89, 19.798], [6.261, 7.371, 20.239], [4.446, 0.763, 22.104], [2.756, 0.926, 18.486], [0.936, 3.545, 19.73], [4.446, 9.797, 23.501], [0.946, 0.764, 22.105], [0.946, 4.544, 23.491], [9.701, 6.159, 18.706], [4.449, 8.542, 21.918], [6.389, 6.3, 18.403], [7.945, 4.543, 23.49], [9.795, 0.611, 16.401], [2.696, 0.447, 23.922], [2.648, 7.415, 20.119], [6.146, 9.9, 20.019], [6.246, 2.151, 20.222], [2.698, 7.133, 22.398], [9.693, 3.251, 23.864], [2.831, 4.605, 19.558], [1.062, 10.153, 18.149], [6.16, 0.894, 18.469], [1.018, 8.773, 19.755], [9.699, 8.503, 23.875], [7.994, 3.556, 19.812], [4.388, 2.267, 18.313], [8.109, 4.938, 18.147], [7.947, 6.018, 22.106], [9.696, 1.882, 22.393], [8.035, 7.492, 18.277], [9.698, 7.134, 22.399], [2.698, 5.692, 23.919], [4.485, 10.183, 18.13], [9.657, 2.18, 20.2], [2.752, 9.949, 19.954], [9.753, 7.416, 20.285], [2.698, 3.251, 23.857], [0.942, 3.291, 21.907], [9.697, 0.446, 23.926], [2.696, 1.88, 22.388], [7.946, 3.291, 21.904], [7.892, 10.293, 18.281], [9.696, 5.691, 23.919], [0.948, 6.016, 22.105], [6.026, 4.647, 19.53], [0.947, 8.542, 21.917], [9.3, 1.382, 14.576], [0.946, 9.798, 23.5], [6.197, 7.134, 22.398], [6.195, 3.249, 23.858], [9.711, 0.88, 18.451], [8.003, 2.319, 18.235], [0.724, 7.547, 18.047], [4.448, 6.016, 22.1], [2.696, 8.504, 23.871], [2.604, 0.47, 11.772], [9.758, 9.925, 19.924], [3.548, 4.356, 13.462], [8.956, 2.046, 10.902], [6.158, 1.555, 16.467], [2.817, 0.932, 16.202], [1.024, 1.232, 14.394], [7.624, 2.87, 12.459], [7.22, 3.494, 16.507], [2.611, 6.101, 17.887], [5.404, 0.263, 14.883], [0.961, 9.58, 15.883], [8.143, 5.441, 12.052], [4.639, 7.34, 18.195], [3.614, 1.905, 13.784], [0.723, 10.21, 12.242], [2.421, 3.552, 15.22], [5.91, 6.67, 14.676], [6.008, 5.504, 16.497], [6.209, 7.738, 10.971]]}, "structure_after_r2SCAN": {"cell_angstrom": [10.5, 10.5, 29.0], "elements": "Si O O O O O Si Si Si O O Si O O O O Si O Si O O Si Si O O O Si O O Si O O Si Si O Si O Si O O Si Si Si O O O O O Si O O O O O O O O O Si O O O Si O Si O Si O O O Si O Hf Hf Hf O O O O O O O O O O O O Hf Hf Hf O O Hf Hf Hf O Hf Hf O Hf Hf O O O O O Hf O O O Hf Hf O Hf O O O Hf O Hf O O O O O O O O Hf O O O O O O Hf Hf Hf O Hf O O O O O O Tb Tb O O O O Tb Pr Tb Pr O O O Tb O Tb O O", "tags": "11100010111010010101100000010100011110001100100101010010101101101001010122221122211221111112112221212121112211112111221221111222221221212221112211111111111111111111", "positions_angstrom": [[9.303, 5.94, 10.889], [4.534, 2.385, 11.148], [5.087, 9.878, 10.061], [1.648, 9.165, 5.452], [3.771, 7.743, 5.074], [7.476, 1.032, 5.715], [4.124, 1.176, 12.186], [8.667, 5.42, 8.128], [7.057, 4.321, 12.096], [2.216, 8.913, 13.799], [7.826, 0.195, 14.372], [5.131, 8.196, 5.861], [4.802, 8.764, 14.696], [7.151, 5.95, 8.008], [3.136, 3.356, 7.017], [8.184, 9.241, 12.161], [9.757, 3.975, 6.106], [0.394, 5.851, 11.078], [4.71, 3.02, 6.989], [9.756, 1.137, 12.503], [1.829, 4.388, 9.159], [0.182, 9.459, 6.068], [2.316, 7.725, 5.77], [6.136, 0.165, 7.737], [9.752, 8.157, 5.731], [8.655, 4.036, 7.294], [6.038, 0.501, 6.178], [3.693, 6.589, 14.183], [9.465, 2.635, 5.301], [1.265, 4.459, 10.721], [4.958, 1.707, 6.051], [1.26, 6.576, 5.351], [10.224, 6.617, 5.916], [4.826, 8.41, 10.744], [10.066, 9.43, 13.988], [5.643, 2.76, 10.051], [5.953, 4.888, 13.172], [5.891, 5.716, 7.019], [1.317, 1.88, 8.319], [0.708, 3.971, 6.823], [6.374, 10.519, 9.302], [8.46, 9.3, 13.782], [0.189, 0.71, 8.478], [9.818, 6.382, 7.487], [8.95, 7.46, 10.447], [0.458, 9.828, 7.644], [9.933, 0.17, 5.352], [6.736, 1.499, 9.95], [9.016, 1.282, 6.068], [2.53, 4.54, 11.684], [6.062, 6.858, 5.845], [10.422, 0.398, 10.022], [9.345, 1.273, 7.689], [4.539, 5.926, 7.911], [3.786, 7.635, 9.76], [2.402, 7.455, 7.381], [8.955, 4.975, 9.631], [9.585, 5.311, 5.178], [3.623, 8.176, 13.714], [7.811, 8.021, 14.477], [4.741, 8.423, 7.432], [4.162, 8.229, 12.18], [2.532, 2.047, 14.78], [5.104, 2.772, 8.534], [7.778, 8.5, 10.804], [5.697, 9.625, 5.355], [1.774, 3.389, 7.888], [0.234, 3.269, 10.921], [5.662, 4.224, 6.42], [6.368, 4.118, 10.569], [3.788, 7.325, 8.187], [7.67, 9.604, 9.615], [4.898, 4.895, 23.135], [8.398, 10.148, 23.153], [6.648, 2.231, 22.038], [8.398, 1.116, 21.761], [1.131, 5.262, 17.808], [5.372, 0.339, 12.708], [6.649, 8.853, 23.522], [4.899, 3.642, 21.55], [8.402, 8.897, 21.568], [9.09, 3.378, 14.858], [3.126, 2.494, 19.92], [6.646, 6.042, 23.568], [6.644, 0.796, 23.574], [1.412, 2.501, 17.983], [10.118, 5.075, 19.798], [4.864, 3.776, 19.522], [4.905, 9.101, 19.375], [8.367, 9.222, 19.467], [6.708, 7.715, 19.895], [4.898, 1.115, 21.753], [3.177, 1.251, 18.16], [1.402, 3.915, 19.363], [4.897, 10.149, 23.15], [1.397, 1.116, 21.754], [1.398, 4.896, 23.14], [10.137, 6.495, 18.33], [4.9, 8.894, 21.566], [6.827, 6.645, 18.076], [8.396, 4.895, 23.138], [10.107, 0.877, 16.198], [3.148, 0.799, 23.571], [3.074, 7.76, 19.741], [6.569, 10.248, 19.708], [6.68, 2.504, 19.888], [3.149, 7.485, 22.047], [10.144, 3.603, 23.514], [3.3, 4.952, 19.178], [1.443, 10.524, 17.923], [6.607, 1.243, 18.174], [1.437, 9.122, 19.438], [10.151, 8.855, 23.524], [8.43, 3.927, 19.473], [4.816, 2.598, 17.966], [8.536, 5.293, 17.782], [8.398, 6.37, 21.755], [10.147, 2.234, 22.042], [8.474, 7.843, 17.932], [10.149, 7.486, 22.048], [3.15, 6.044, 23.568], [4.945, 10.516, 17.759], [10.1, 2.553, 19.87], [3.21, 10.292, 19.621], [10.229, 7.751, 19.916], [3.149, 3.603, 23.506], [1.393, 3.643, 21.556], [10.149, 0.798, 23.575], [3.148, 2.232, 22.036], [8.397, 3.643, 21.553], [8.322, 10.639, 18.007], [10.148, 6.043, 23.568], [1.399, 6.368, 21.754], [6.481, 4.996, 19.213], [1.398, 8.894, 21.566], [9.477, 1.564, 14.417], [1.398, 10.15, 23.149], [6.648, 7.486, 22.046], [6.647, 3.601, 23.507], [10.137, 1.229, 18.206], [8.416, 2.667, 17.922], [1.146, 7.941, 17.628], [4.899, 6.368, 21.75], [3.148, 8.856, 23.52], [2.816, 0.456, 11.67], [10.17, 10.269, 19.665], [3.648, 4.479, 13.386], [9.007, 2.088, 10.814], [6.579, 1.858, 16.174], [3.1, 1.034, 15.947], [1.222, 1.289, 14.157], [7.677, 2.9, 12.412], [7.575, 3.817, 16.189], [3.066, 6.53, 17.578], [5.568, 0.4, 14.859], [1.143, 9.711, 15.744], [8.234, 5.491, 12.032], [5.106, 7.719, 17.848], [3.776, 2.037, 13.62], [0.879, 10.289, 12.163], [2.496, 3.621, 15.049], [6.086, 6.823, 14.428], [6.279, 5.751, 16.265], [6.324, 7.752, 10.897]]}, "notes_on_the_results": {"known_limit": "Where our DFT code holds a lanthanide's 4f shell in the core, it uses pslibrary's PAW files with an added f projector. That projector was set by agreement with VASP, so a repeat in VASP isn't wholly independent. "}, "run_times": ["melt and quench of 2 cells with the learned potential PET-MAD, 64 runs (164 atoms): 2,642 to 5,636 s each on 4 vCPUs (AMD EPYC, Intel Xeon).", "r²SCAN relaxation in our DFT code, 128 runs (164 atoms): 145 to 1,518 s each on 16 vCPUs (AMD EPYC, Intel Xeon).", "HSE06 single point in our DFT code, 4 runs (164 atoms): 459 to 726 s each on 16 vCPUs (AMD EPYC)."]}